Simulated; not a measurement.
{"formula": "FeAlW2O8", "space_group": "P-1", "property": "electronic permittivity and Born charges", "method": {"name": "HSE06 perturbation theory, with the ions held, on the structure from r²SCAN+U (U = 2.5 eV on Fe and 3 eV on W), in its magnetic order", "program": "dft", "known_error": "In our tests of HSE06 on 15 magnetic insulators, beside four in which it gave no value or didn't finish, the electronic permittivity was typically 6% from the measured one, and no crystal's mean error was much over 10%, except in two compounds of Eu, whose values were 20 and 51% too high, but no tested crystal had a moment on a 4d or 5d metal."}, "notes": ["The indices and the reflectance, at normal incidence, hold well below the gap and above the vibrations, and the polarisability is by Clausius and Mossotti's relation. A single permittivity is a mean over directions, and the single index and the reflectance follow from the mean electronic permittivity. The principal indices are listed lowest first, and the birefringence is their spread.", "Tensors have x along a and y in the plane of a and b, and a Born tensor is that of the atom at its site's listed position, with a row for each direction of the field. An element's sites are numbered in the structure's order.", "The structure's stability wasn't tested in HSE06.", "The values leave out spin–orbit coupling.", "The remaining notes are on the crystal's structure and ground state.", "The gap in r²SCAN+U may be too narrow, but a U on Mo or W can also open a gap in a crystal that is really a metal.", "The magnetic orders were compared without spin–orbit coupling, which is strong on W, and can change which is lowest.", "r²SCAN+U can choose the wrong magnetic order, or give one to a crystal that really has none.", "With a U, an order of the d orbitals can distort a crystal far more than it really does."], "caution": "Some of these results are doubtful; see the notes after them.", "structure": {"cell": {"a": 5.024, "b": 5.481, "c": 9.075, "alpha": 89.91, "beta": 89.42, "gamma": 88.92}, "sites": [["Fe", "2i", 0.2389, 0.3471, 0.249], ["Al", "2i", 0.2458, 0.3412, 0.7486], ["W", "2i", 0.2553, 0.8311, 0.4993], ["W", "2i", 0.2577, 0.8322, 0.0006], ["O", "2i", 0.0719, 0.6328, 0.1409], ["O", "2i", 0.088, 0.1213, 0.1088], ["O", "2i", 0.0944, 0.1162, 0.6129], ["O", "2i", 0.0965, 0.6059, 0.636], ["O", "2i", 0.3978, 0.6137, 0.8667], ["O", "2i", 0.4163, 0.1227, 0.8806], ["O", "2i", 0.4225, 0.1235, 0.3857], ["O", "2i", 0.4272, 0.6376, 0.3613]], "relaxed_in": "r²SCAN+U (U = 2.5 eV on Fe and 3 eV on W)", "starting_structure": "a calculated one from the Materials Project"}, "values": {"electronic_permittivity": 7.99, "refractive_index": 2.83, "principal_refractive_indices": [2.423, 2.871, 3.138], "birefringence": 0.715, "reflectance_below_the_gap": 0.228, "electronic_polarisability_Å3_per_formula_unit": 20.9, "electronic_permittivity_tensor": [[8.96, 1.18, -0.5], [1.18, 6.41, -0.68], [-0.5, -0.68, 8.59]], "born_charges_e": [{"site": "Fe", "mean": 4.32, "tensor": [[3.85, -0.74, -0.25], [-0.06, 3.94, -0.27], [0.2, 0.27, 5.16]]}, {"site": "Al", "mean": 3.84, "tensor": [[3.62, -0.23, -0.02], [-0.14, 3.69, 0.39], [-0.3, 0.51, 4.22]]}, {"site": "W1", "mean": 5.49, "tensor": [[6.06, -0.27, 1.44], [-0.58, 5.7, 1.43], [-0.32, 0.19, 4.71]]}, {"site": "W2", "mean": 5.73, "tensor": [[6.24, -0.6, -2.31], [-0.14, 5.77, 0.32], [-1.68, 1.4, 5.19]]}, {"site": "O1", "mean": -2.35, "tensor": [[-1.62, -0.46, 0.91], [-0.16, -2.7, 1.13], [0.82, 1.38, -2.74]]}, {"site": "O2", "mean": -2.24, "tensor": [[-1.81, 1.17, 0.61], [1.21, -2.57, -0.7], [-0.03, -1.95, -2.34]]}, {"site": "O3", "mean": -2.37, "tensor": [[-2.52, 0.5, -0.5], [0.87, -2.52, -0.79], [-1.48, -0.35, -2.06]]}, {"site": "O4", "mean": -1.62, "tensor": [[-1.05, 0.64, -0.41], [0.01, -2.02, 0.43], [0.69, 0.05, -1.78]]}, {"site": "O5", "mean": -2.59, "tensor": [[-2.98, 0.9, 1.95], [0.17, -2.31, -0.92], [1.16, -1.24, -2.5]]}, {"site": "O6", "mean": -2.6, "tensor": [[-3.3, -0.81, -0.4], [-0.95, -2.23, 0.24], [-0.69, 0.29, -2.28]]}, {"site": "O7", "mean": -2.72, "tensor": [[-4.2, 0.16, -1.66], [-0.81, -1.96, 0.35], [0.3, 1.12, -2.0]]}, {"site": "O8", "mean": -2.89, "tensor": [[-2.29, -0.26, 0.63], [0.57, -2.81, -1.61], [1.32, -1.68, -3.57]]}]}, "ground_state": {"method": "r²SCAN+U", "program": "dft", "energy_above_hull_meV_per_atom": 74, "magnetic_order": "antiferromagnetic"}, "notes_on_the_results": {"notes": ["Where the gap without exact exchange is narrow or closed, as it is here, HSE06's electronic permittivity can be far off.", "The remaining notes are on the crystal's structure and ground state.", "The crystal's relaxation began in space group P2/c with 24 atoms in the primitive cell, and didn't keep that symmetry.", "A U works against bonds between atoms of Mo or W, and favours moments in their place. In this crystal, atoms of Mo or W have moments, and their polyhedra share edges or faces. Not all such neighbours really bond. But if these do, their moments, their couplings and the gap may be false, and a form with shorter bonds may be more stable. An oxide may also seem much more stable than it is: of 36 with such moments, the U lowered the energy above the hull in 28, and by over 100 meV per atom in 11."]}, "run_times": {"this_property": ["HSE06 single point (48 atoms, 16 k-points, spin-polarised): 31 min on 16 vCPUs (AMD EPYC).", "HSE06 DFPT permittivity and Born charges with their ground state (48 atoms, 16 k-points, further k-points of its own for the field's response, spin-polarised): 21 min on 32 vCPUs (AMD EPYC).", "Together these used 19 vCPU-hours."]}}